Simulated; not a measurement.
{"formula": "C13H13N3OS", "space_group": "P2_1", "property": "band gap", "method": {"name": "HSE06, without phonons or spin–orbit coupling, but for the values that name the coupling", "program": "dft", "known_error": ""}, "structure": {"cell": {"a": 9.031, "b": 5.103, "c": 12.437, "beta": 91.88}, "sites": [["C", "2a", 0.0224, 0, 0.178], ["C", "2a", 0.0079, 0.4744, 0.7151], ["C", "2a", 0.048, 0.3314, 0.8971], ["C", "2a", 0.1063, 0.2799, 0.6796], ["C", "2a", 0.1346, 0.2521, 0.5691], ["C", "2a", 0.146, 0.1421, 0.8654], ["C", "2a", 0.1782, 0.1087, 0.7557], ["C", "2a", 0.2307, 0.0658, 0.5338], ["C", "2a", 0.266, 0.4737, 0.3147], ["C", "2a", 0.2791, 0.9139, 0.718], ["C", "2a", 0.3039, 0.8978, 0.6075], ["C", "2a", 0.3514, 0.7381, 0.7927], ["C", "2a", 0.4017, 0.7107, 0.1781], ["H", "2a", 0.042, 0.1047, 0.3446], ["H", "2a", 0.0253, 0.3516, 0.9817], ["H", "2a", 0.0993, 0.1481, 0.1514], ["H", "2a", 0.0777, 0.3825, 0.5125], ["H", "2a", 0.1558, 0.5112, 0.2793], ["H", "2a", 0.198, 0.0188, 0.9267], ["H", "2a", 0.2534, 0.0421, 0.4494], ["H", "2a", 0.2635, 0.4839, 0.4019], ["H", "2a", 0.3013, 0.2784, 0.2899], ["H", "2a", 0.3306, 0.7563, 0.878], ["H", "2a", 0.4302, 0.7656, 0.3382], ["H", "2a", 0.4358, 0.6136, 0.6269], ["H", "2a", 0.4751, 0.4421, 0.9201], ["O", "2a", 0.3979, 0.7228, 0.5661], ["N", "2a", 0.3691, 0.6712, 0.2809], ["N", "2a", 0.4403, 0.5548, 0.7619], ["N", "2a", 0.4998, 0.9036, 0.1581], ["S", "2a", 0.3254, 0.5344, 0.0759]], "relaxed_in": "r²SCAN+rVV10", "starting_structure": "a measured one from the Crystallography Open Database"}, "values": {"band_gap_eV": 2.93, "gap_type": "direct", "valence_top_at": "Γ", "conduction_bottom_at": "Γ", "least_direct_gap_eV": 2.93, "band_gap_with_spin_orbit_eV": 2.93}, "ground_state": {"method": "r²SCAN+rVV10", "program": "dft", "energy_above_hull_meV_per_atom": 206, "band_gap_eV": 2.29, "magnetic_order": "none"}, "notes_on_the_results": {"notes": ["Spin–orbit coupling doesn't change the gap in r²SCAN on this structure, and so is taken not to change HSE06's."]}, "run_times": {"this_property": ["HSE06 single point with band energies (62 atoms, 30 k-points, bands at 6 k-points): 44 s on 32 vCPUs (Intel Xeon).", "r²SCAN single point, 2 runs (62 atoms): 7 s (24 k-points) and 46 s (72 k-points) on 16 vCPUs.", "r²SCAN single point with band energies, 2 runs (62 atoms, 24 k-points): 18 s (bands at 20 k-points) and 42 s (bands at 55 k-points) on 16 vCPUs.", "r²SCAN+SOC single point with band energies (62 atoms, 24 k-points, with a search for the band edges over many further k-points): 3.3 min on 16 vCPUs (Intel Xeon).", "Together these used 1.8 vCPU-hours.", "Of these, the runs added for a study of the band edges with spin–orbit coupling (methods run: r²SCAN, r²SCAN+SOC) used 82 vCPU-minutes.", "A calculation may also rest on runs that weren't added for it."]}}